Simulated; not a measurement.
{"about": "The threshold displacement energy is the least kinetic energy that one atom of a crystal has to be given for a defect to be left behind. It decides which ions and electrons damage the crystal in plasma etching, ion implantation and electron microscopy, and it depends strongly on the direction of the kick.", "case": "N on a threefold axis, bonded to 3 Si, in Si3N4 (β-Si₃N₄ structure), kicked in one direction (about 3° off the line of one of its bonds, towards that neighbour, 3° from pointing at a bonded neighbour)", "series": ["Displacing N on a threefold axis, bonded to 3 Si, in Si3N4 (β-Si₃N₄ structure), as the kick's direction (indexed in hexagonal axes) changes", "Displacing an atom X on a threefold axis, bonded to 3 A, in crystals A3X4 of the β-Si₃N₄ structure, with the kick's direction fixed (about 3° off the line of one of its bonds, towards that neighbour, 3° from pointing at a bonded neighbour), as the crystal changes"], "method": "Born–Oppenheimer molecular dynamics in r²SCAN, in VASP (plane waves to 400 eV, the PAW files Si_GW, N_GW_new, the Γ point alone, no spin, and Gaussian smearing of 0.1 eV), in a cell of 182 atoms at the lattice constants of r²SCAN. One atom of the relaxed crystal is given the kick, and our own velocity Verlet integrator moves the atoms on VASP's forces. Friction on the half of the atoms that lie farthest from the kick stands in for the rest of the crystal. A trajectory ends once every atom is back on a site of its own element, though not necessarily its first one, or once the damage has stopped changing. What is left is then relaxed, and counts as damage if an atom is still out of place and the cell lies over 0.5 eV above the perfect one. The kick is raised in strides of 20%, or more while no atom gets far, and the first stride that leaves damage is halved. Where an atom first went over 1.8 bonds and came back, at under two thirds of the threshold, the kicks 9.5% on either side are tried too.", "limits": "The nuclei are classical and start at rest, with no thermal or zero-point motion, which would blur the threshold. The electrons stay in their lowest state without spin, so excited states and doping play no part. The cell as a whole is neutral, though a vacancy and an interstitial in it can take opposite charges. Damage counts as lasting if it's still there at the end, however small the barrier to its healing, so much of it may not survive at room temperature. A stronger kick doesn't always leave more damage, and a narrow window of damage can be missed between the kicks that were tried, or below them.", "tests_of_the_method": "The cell's size, the friction and the rules for ending a trajectory were tested without DFT, on 180 thresholds in eight classical models of Si, diamond, SiC, GaN, CdTe, quartz and MgO, against longer runs in cells of about 4,000 atoms with no friction, and with the damage relaxed in both. Of the thresholds for any damage, 60% were the same and 86% within 20%, but 8% differed by over a factor of 1.5, and those for a vacancy and an interstitial did about as well. In the same models a search in steps of 9.5% found a lower window of damage in a tenth of the cases, a median 30% lower. The PAW files' errors at short range are from two free atoms' energy in r²SCAN, in VASP at 400 eV, less that with all electrons, in PySCF. Of 24 relaxed vacancy–interstitial pairs that were drawn at random (in Al2O3, AlN, GaAs, Ge, MgO, Si3N4, SiC, SiGe, SiO2), and run for 0.5 ps at about 250 K, 24 lasted. ", "lab_check": "In crystals of this sort these thresholds haven't been checked against measurements. In oxides, the same method's least thresholds for O came out 60% and 72% under two measured ones.", "crystal_in_r²SCAN": {"name": "Si3N4 (β-Si₃N₄ structure)", "axes_in_which_directions_are_indexed_Å": {"a": [7.602, 0.0, 0.0], "b": [-3.801, 6.584, 0.0], "c": [0.0, 0.0, 2.905]}, "volume_per_atom_Å³": 10.39, "masses_Da": {"Si": 28.08, "N": 14.01}, "shortest_distance_between_the_supercell's_images_Å": 13.2, "the_struck_atom's_bonds_Å": {"Si": [1.73, 1.73, 1.73]}, "the_struck_atom's_Bader_charge": -2.31, "mean_Bader_charges": {"Si": 3.08, "N": -2.31}}, "direction": {"name": "about 3° off the line of one of its bonds, towards that neighbour, 3° from pointing at a bonded neighbour", "unit_vector": [0.125, -0.991, 0.052], "atoms_near_its_line": [{"element": "Si", "ahead_Å": 1.73, "aside_Å": 0.09}, {"element": "N", "ahead_Å": 2.22, "aside_Å": 1.67}, {"element": "N", "ahead_Å": 2.4, "aside_Å": 1.52}]}, "threshold_displacement_energy_in_r²SCAN": {"for_any_lasting_damage": {"eV": 49.1, "between_eV": [46.9, 51.4]}, "for_a_vacancy_and_an_interstitial": {"eV": 53.8, "between_eV": [51.4, 56.3]}, "about": "Each is the middle of the two kicks that it lies between. The second needs an empty site: one that is left over when as many sites as possible are each given an atom of their own, within 0.8 of their shortest bond, or 0.65 for an atom of another element that has a nearer site. The second is usually sought up to three times the first, or 153 eV. The first also counts switched bonds and swapped atoms, if they cost over 0.5 eV. Either counts damage among any of the crystal's elements, and not only the struck one."}, "kicks_tried_in_r²SCAN": [{"kick_eV": 11.9, "outcome": "no damage: the crystal healed", "farthest_move_of_the_struck_atom_Å": 0.66, "most_kinetic_energy_of_another_atom_eV": 6.2, "fs": 141, "steps": 58, "drift_in_energy_as_percent_of_the_kick": 3.3}, {"kick_eV": 14.3, "outcome": "no damage: the crystal healed", "farthest_move_of_the_struck_atom_Å": 0.78, "most_kinetic_energy_of_another_atom_eV": 7.9, "fs": 137, "steps": 60, "drift_in_energy_as_percent_of_the_kick": 2.7}, {"kick_eV": 17.2, "outcome": "no damage: the crystal healed", "farthest_move_of_the_struck_atom_Å": 0.92, "most_kinetic_energy_of_another_atom_eV": 9.8, "fs": 139, "steps": 62, "drift_in_energy_as_percent_of_the_kick": 2.2}, {"kick_eV": 20.6, "outcome": "no damage: the crystal healed", "farthest_move_of_the_struck_atom_Å": 1.09, "most_kinetic_energy_of_another_atom_eV": 12.1, "fs": 133, "steps": 71, "drift_in_energy_as_percent_of_the_kick": 0.4}, {"kick_eV": 24.8, "outcome": "no damage: the crystal healed", "farthest_move_of_the_struck_atom_Å": 1.31, "most_kinetic_energy_of_another_atom_eV": 15.2, "fs": 155, "steps": 90, "drift_in_energy_as_percent_of_the_kick": 0.6}, {"kick_eV": 27.1, "outcome": "no damage: the crystal healed", "farthest_move_of_the_struck_atom_Å": 1.44, "most_kinetic_energy_of_another_atom_eV": 16.8, "fs": 162, "steps": 99, "drift_in_energy_as_percent_of_the_kick": -0.2}, {"kick_eV": 29.7, "outcome": "no damage: the crystal healed", "farthest_move_of_the_struck_atom_Å": 1.67, "most_kinetic_energy_of_another_atom_eV": 18.7, "fs": 174, "steps": 102, "drift_in_energy_as_percent_of_the_kick": 0.3}, {"kick_eV": 32.6, "outcome": "no damage: the crystal healed", "farthest_move_of_the_struck_atom_Å": 1.93, "most_kinetic_energy_of_another_atom_eV": 20.9, "fs": 226, "steps": 120, "drift_in_energy_as_percent_of_the_kick": -0.1}, {"kick_eV": 35.7, "outcome": "no damage: the crystal healed", "farthest_move_of_the_struck_atom_Å": 2.09, "most_kinetic_energy_of_another_atom_eV": 23.3, "fs": 173, "steps": 105, "drift_in_energy_as_percent_of_the_kick": 0.3}, {"kick_eV": 42.8, "outcome": "no damage: the crystal healed", "farthest_move_of_the_struck_atom_Å": 2.38, "most_kinetic_energy_of_another_atom_eV": 28.7, "fs": 199, "steps": 128, "drift_in_energy_as_percent_of_the_kick": 0.5}, {"kick_eV": 46.9, "outcome": "no damage: the crystal healed", "farthest_move_of_the_struck_atom_Å": 2.52, "most_kinetic_energy_of_another_atom_eV": 31.9, "fs": 159, "steps": 105, "drift_in_energy_as_percent_of_the_kick": -0.2}, {"kick_eV": 51.4, "outcome": "damage with no empty site (atoms between sites or sharing one: 1 N and 1 Si)", "farthest_move_of_the_struck_atom_Å": 2.95, "most_kinetic_energy_of_another_atom_eV": 35.5, "stored_energy_eV": 6.24, "fs": 563, "steps": 229, "drift_in_energy_as_percent_of_the_kick": 0.4}, {"kick_eV": 56.3, "outcome": "damage (empty sites: 1 N and 2 Si; atoms between sites or sharing one: 2 N and 5 Si)", "farthest_move_of_the_struck_atom_Å": 3.56, "most_kinetic_energy_of_another_atom_eV": 39.3, "stored_energy_eV": 20.72, "fs": 286, "steps": 135, "drift_in_energy_as_percent_of_the_kick": -0.5}, {"kick_eV": 61.6, "outcome": "damage (empty sites: 1 N and 1 Si; atoms between sites or sharing one: 1 N and 5 Si)", "farthest_move_of_the_struck_atom_Å": 3.33, "most_kinetic_energy_of_another_atom_eV": 43.5, "stored_energy_eV": 20.37, "fs": 552, "steps": 219, "drift_in_energy_as_percent_of_the_kick": 0.0}], "course_of_the_weakest_damaging_kick_in_r²SCAN": {"kick_eV": 51.4, "columns": ["fs", "the struck atom's distance from its site, Å", "its kinetic energy, eV", "the cell's potential energy, eV"], "rows": [[2.54, 0.64, 31.48, 19.0], [3.43, 0.79, 12.08, 34.32], [5.1, 0.86, 1.68, 22.46], [7.76, 0.63, 9.7, 5.84], [11.38, 0.31, 12.11, 6.74], [17.53, 0.71, 10.37, 12.55], [26.03, 1.58, 6.32, 23.05], [39.06, 2.51, 1.39, 35.41], [58.71, 2.61, 0.14, 40.99], [89.22, 2.52, 0.41, 35.78], [130.96, 2.72, 0.33, 32.62], [196.8, 2.89, 0.14, 26.97], [293.02, 2.55, 0.23, 21.86], [439.25, 1.2, 0.23, 17.11]], "highest_potential_energy": {"eV": 41.1, "as_percent_of_the_kick": 80, "fs": 61.9, "the_struck_atom's_distance_from_its_site_Å": 2.61}, "most_kinetic_energy_of_another_atom": {"element": "Si", "eV": 35.49, "fs": 7.0}, "closest_approaches_Å": {"N–N": 1.34, "N–Si": 0.97, "Si–Si": 1.96}, "error_of_the_PAW_files_for_two_free_atoms_that_close_as_percent_of_the_kick": {"N–N": 0.1, "N–Si": -1.2}}, "what_it_leaves_in_r²SCAN": {"kick_eV": 51.4, "the_struck_atom_ends": "sharing a site of Si with an atom of Si, 1.4 Å from its start", "empty_sites": [], "atoms_out_of_place": 2, "those_atoms": [{"atom": "the struck N (number 6)", "moved_Å": 1.36, "nearest_site": "Si", "from_that_site_Å": 1.35, "shares_that_site_with_number": 0, "neighbours_Å": [["N", 1.46], ["Si", 1.65], ["Si", 1.78]]}, {"atom": "another Si (number 0)", "moved_Å": 0.74, "nearest_site": "Si", "from_that_site_Å": 0.74, "shares_that_site_with_number": 6, "neighbours_Å": [["N", 1.65], ["N", 1.76], ["N", 1.76], ["Si", 2.33]]}], "atoms_that_took_a_like_atom's_site": 0, "stored_energy_eV": 6.24, "stored_as_percent_of_the_kick": 12}, "what_the_weakest_kick_that_empties_a_site_leaves_in_r²SCAN": {"kick_eV": 56.3, "the_struck_atom_ends": "sharing a site of Si with an atom of Si, 3.3 Å from its start", "empty_sites": [{"element": "Si", "from_the_struck_atom's_site_Å": 1.73}, {"element": "N", "from_the_struck_atom's_site_Å": 0.0}, {"element": "Si", "from_the_struck_atom's_site_Å": 6.28}], "atoms_out_of_place": 7, "the_six_that_moved_most": [{"atom": "another Si (number 3)", "moved_Å": 5.13, "nearest_site": "Si", "from_that_site_Å": 1.42, "from_the_nearest_empty_site_or_its_periodic_image_Å": 1.42, "neighbours_Å": [["N", 1.67], ["N", 1.71], ["N", 1.73], ["N", 1.8], ["Si", 2.34], ["Si", 2.56], ["Si", 2.75]]}, {"atom": "the struck N (number 6)", "moved_Å": 3.32, "nearest_site": "Si", "from_that_site_Å": 1.12, "from_the_nearest_empty_site_or_its_periodic_image_Å": 3.07, "shares_that_site_with_number": 75, "neighbours_Å": [["N", 1.53], ["Si", 1.74], ["Si", 1.74]]}, {"atom": "another Si (number 72)", "moved_Å": 1.58, "nearest_site": "N", "from_that_site_Å": 1.26, "from_the_nearest_empty_site_or_its_periodic_image_Å": 1.58, "shares_that_site_with_number": 77, "neighbours_Å": [["N", 1.67], ["N", 1.74], ["N", 1.75], ["N", 1.85], ["Si", 2.67], ["Si", 2.75]]}, {"atom": "another Si (number 75)", "moved_Å": 1.14, "nearest_site": "Si", "from_that_site_Å": 1.14, "from_the_nearest_empty_site_or_its_periodic_image_Å": 3.46, "shares_that_site_with_number": 6, "neighbours_Å": [["N", 1.71], ["N", 1.72], ["N", 1.74], ["N", 2.05], ["N", 2.09], ["Si", 2.62], ["Si", 2.67]]}, {"atom": "another Si (number 0)", "moved_Å": 1.03, "nearest_site": "Si", "from_that_site_Å": 1.03, "from_the_nearest_empty_site_or_its_periodic_image_Å": 1.24, "neighbours_Å": [["N", 1.81], ["N", 1.81], ["N", 1.96], ["Si", 2.7]]}, {"atom": "another Si (number 58)", "moved_Å": 1.02, "nearest_site": "Si", "from_that_site_Å": 1.02, "from_the_nearest_empty_site_or_its_periodic_image_Å": 3.21, "neighbours_Å": [["N", 1.68], ["N", 1.7], ["N", 1.72], ["N", 1.86], ["Si", 2.49], ["Si", 2.56]]}], "atoms_that_took_a_like_atom's_site": 0, "stored_energy_eV": 20.72, "stored_as_percent_of_the_kick": 37}, "energies_by_method": {"about": "Single points in VASP, without spin, on the r²SCAN structures from the kick of 51.4 eV, each less the perfect cell's energy in the same method. They show how far the methods agree on the energies behind the threshold, and aren't thresholds themselves.", "potential_energy_of_its_highest_frame": {"r²SCAN": {"eV": 41.1}, "PBEsol": {"eV": 38.09, "percent_over_r²SCAN": -7.3}, "RPBE": {"eV": 38.61, "percent_over_r²SCAN": -6.1}, "HSE06": {"eV": 41.9, "percent_over_r²SCAN": 1.9}, "with_other_settings": {"r²SCAN on four k-points": {"eV": 41.11, "percent_over_r²SCAN": 0.0}, "r²SCAN at 900 eV, with the PAW files Si_GW, N_h_GW": {"eV": 41.18, "percent_over_r²SCAN": 0.2}}, "the_methods_agree_on_its_sign": true}, "energy_stored_in_the_relaxed_damage": {"r²SCAN": {"eV": 6.24}, "PBEsol": {"eV": 5.68, "percent_over_r²SCAN": -8.9}, "RPBE": {"eV": 5.83, "percent_over_r²SCAN": -6.5}, "HSE06": {"eV": 6.08, "percent_over_r²SCAN": -2.5}, "with_other_settings": {"r²SCAN on four k-points": {"eV": 6.24, "percent_over_r²SCAN": 0.1}, "r²SCAN at 900 eV, with the PAW files Si_GW, N_h_GW": {"eV": 6.25, "percent_over_r²SCAN": 0.2}}, "the_methods_agree_on_its_sign": true}, "spin": "In r²SCAN, a start from parallel moments on the atoms around the damage finds no lower state with spin."}, "projectiles_from_r²SCAN's_threshold_for_any_damage": {"about": "The least energy with which each could hand a free atom of this element 49.1 eV, in one head-on collision. These aren't a real ion's thresholds: it loses energy on its way in and pushes on several atoms at once, but in a compound can hand on more by way of another element's atom.", "ions_eV": {"H": 196.0, "He": 71.0, "B": 49.9, "F": 50.2, "Ar": 63.9, "As": 92.5, "Xe": 141.0}, "electron_keV": 252.0}, "doubts": ["Some of these results are doubtful; see the notes after them."], "structures": {"about": "Lengths are in Å, positions are Cartesian, and atoms are counted from 0.", "primitive_cell": {"symbols": ["Si", "Si", "Si", "Si", "Si", "Si", "N", "N", "N", "N", "N", "N", "N", "N"], "cell": [[7.6021, 0.0, 0.0], [-3.8011, 6.5836, 0.0], [0.0, 0.0, 2.9051]], "positions": [[-1.592, 5.0628, 2.1788], [5.3931, 1.5208, 0.7263], [3.5885, 3.9102, 0.7263], [0.2125, 2.6735, 2.1788], [1.3795, 5.431, 2.1788], [2.4215, 1.1527, 0.7263], [0.0, 4.3891, 2.1788], [3.8011, 2.1945, 0.7263], [2.3935, 0.2036, 2.1788], [1.4075, 6.38, 0.7263], [-2.428, 4.6126, 0.7263], [6.229, 1.9711, 2.1788], [2.7806, 4.409, 2.1788], [1.0204, 2.1746, 0.7263]]}, "struck_atom_of_the_primitive_cell": 6, "supercell_in_primitive_vectors": [[2, 1, 0], [1, -1, 1], [1, 0, -4]], "struck_atom_of_the_supercell": {"number": 6, "starts_at": [0.0, 4.389, 2.179]}, "supercell_after_the_kick_of_51.4_eV": {"symbols": ["Si", "Si", "Si", "Si", "Si", "Si", "N", "N", "N", "N", "N", "N", "N", "N", "Si", "Si", "Si", "Si", "Si", "Si", "N", "N", "N", "N", "N", "N", "N", "N", "Si", "Si", "Si", "Si", "Si", "Si", "N", "N", "N", "N", "N", "N", "N", "N", "Si", "Si", "Si", "Si", "Si", "Si", "N", "N", "N", "N", "N", "N", "N", "N", "Si", "Si", "Si", "Si", "Si", "Si", "N", "N", "N", "N", "N", "N", "N", "N", "Si", "Si", "Si", "Si", "Si", "Si", "N", "N", "N", "N", "N", "N", "N", "N", "Si", "Si", "Si", "Si", "Si", "Si", "N", "N", "N", "N", "N", "N", "N", "N", "Si", "Si", "Si", "Si", "Si", "Si", "N", "N", "N", "N", "N", "N", "N", "N", "Si", "Si", "Si", "Si", "Si", "Si", "N", "N", "N", "N", "N", "N", "N", "N", "Si", "Si", "Si", "Si", "Si", "Si", "N", "N", "N", "N", "N", "N", "N", "N", "Si", "Si", "Si", "Si", "Si", "Si", "N", "N", "N", "N", "N", "N", "N", "N", "Si", "Si", "Si", "Si", "Si", "Si", "N", "N", "N", "N", "N", "N", "N", "N", "Si", "Si", "Si", "Si", "Si", "Si", "N", "N", "N", "N", "N", "N", "N", "N"], "cell": [[11.4032, 6.5836, 0.0], [11.4032, -6.5836, 2.9051], [7.6021, 0.0, -11.6204]], "positions": [[-1.37, 4.36, 2.18], [5.37, 1.53, 0.73], [3.52, 3.92, 0.73], [0.12, 2.56, 2.18], [1.38, 5.69, 2.17], [2.41, 1.15, 0.73], [-0.39, 5.69, 2.17], [3.77, 2.21, 0.74], [2.39, 0.2, 2.18], [1.6, 6.49, 0.66], [-2.38, 4.45, 0.74], [6.21, 1.97, 2.18], [2.62, 4.42, 2.17], [0.99, 2.14, 0.74], [6.03, 5.05, -6.6], [12.97, 1.54, -7.99], [11.12, 3.92, -8.0], [7.8, 2.67, -6.55], [9.01, 5.46, -6.54], [10.01, 1.15, -8.0], [7.63, 4.4, -6.62], [11.37, 2.21, -8.01], [10.0, 0.22, -6.54], [9.2, 6.48, -7.93], [5.22, 4.45, -8.01], [13.82, 1.98, -6.54], [10.37, 4.39, -6.52], [8.59, 2.14, -8.0], [6.01, 5.06, -3.65], [12.99, 1.53, -5.09], [11.19, 3.9, -5.08], [7.81, 2.67, -3.64], [8.98, 5.43, -3.64], [10.02, 1.16, -5.08], [7.6, 4.39, -3.66], [11.4, 2.19, -5.08], [10.0, 0.22, -3.63], [9.02, 6.39, -5.08], [5.2, 4.61, -5.12], [13.83, 1.98, -3.64], [10.38, 4.4, -3.63], [8.61, 2.18, -5.09], [5.98, 5.05, -0.73], [13.0, 1.53, -2.19], [11.19, 3.91, -2.18], [7.8, 2.66, -0.73], [8.95, 5.39, -0.74], [10.02, 1.16, -2.18], [7.57, 4.36, -0.74], [11.41, 2.2, -2.18], [10.0, 0.21, -0.72], [8.99, 6.36, -2.18], [5.17, 4.6, -2.2], [13.84, 1.98, -0.74], [10.37, 4.4, -0.73], [8.61, 2.17, -2.18], [5.97, 5.04, 2.17], [13.0, 1.54, 0.71], [11.18, 3.92, 0.73], [7.8, 2.65, 2.18], [8.94, 5.41, 2.18], [10.02, 1.15, 0.73], [7.57, 4.36, 2.18], [11.4, 2.2, 0.72], [10.01, 0.2, 2.19], [8.94, 6.32, 0.7], [5.12, 4.61, 0.73], [13.84, 2.06, 2.13], [10.37, 4.43, 2.18], [8.61, 2.16, 0.73], [13.58, 5.05, -6.54], [20.63, 1.62, -8.02], [18.8, 3.96, -7.99], [15.41, 2.66, -6.54], [16.55, 5.4, -6.52], [17.67, 1.2, -8.01], [15.17, 4.37, -6.53], [19.03, 2.26, -8.04], [17.8, 0.32, -6.54], [16.54, 6.32, -7.97], [12.72, 4.61, -8.0], [21.42, 2.06, -6.54], [17.99, 4.42, -6.53], [16.23, 2.16, -7.99], [13.61, 5.06, -3.63], [20.64, 1.62, -5.05], [18.81, 3.96, -5.07], [15.42, 2.67, -3.64], [16.58, 5.43, -3.62], [17.68, 1.2, -5.06], [15.2, 4.38, -3.63], [19.04, 2.26, -5.02], [17.62, 0.2, -3.65], [16.59, 6.37, -5.08], [12.77, 4.61, -5.08], [21.44, 2.05, -3.58], [17.99, 4.43, -3.62], [16.24, 2.16, -5.1], [13.61, 5.06, -0.73], [20.6, 1.54, -2.16], [18.8, 3.92, -2.17], [15.42, 2.68, -0.74], [16.59, 5.43, -0.72], [17.63, 1.15, -2.18], [15.21, 4.39, -0.73], [19.01, 2.2, -2.16], [17.59, 0.2, -0.73], [16.61, 6.38, -2.17], [12.77, 4.62, -2.18], [21.44, 1.97, -0.71], [18.0, 4.42, -0.71], [16.23, 2.17, -2.19], [13.62, 5.07, 2.18], [20.6, 1.51, 0.73], [18.82, 3.91, 0.74], [15.43, 2.7, 2.16], [16.6, 5.45, 2.18], [17.63, 1.15, 0.72], [15.22, 4.41, 2.18], [19.01, 2.19, 0.74], [17.56, 0.19, 2.17], [16.61, 6.39, 0.73], [12.77, 4.62, 0.73], [21.43, 1.94, 2.19], [18.01, 4.42, 2.19], [16.24, 2.19, 0.71], [21.23, 5.08, -6.53], [28.15, 1.44, -8.01], [26.4, 3.87, -7.99], [23.03, 2.71, -6.54], [24.21, 5.44, -6.54], [25.19, 1.13, -7.99], [22.82, 4.42, -6.53], [26.57, 2.15, -7.99], [25.15, 0.18, -6.54], [24.23, 6.39, -7.99], [20.39, 4.65, -7.98], [28.98, 1.75, -6.53], [25.59, 4.39, -6.54], [23.81, 2.18, -7.99], [21.23, 5.08, -3.62], [28.15, 1.44, -5.06], [26.4, 3.87, -5.09], [23.04, 2.71, -3.61], [24.21, 5.44, -3.64], [25.19, 1.13, -5.08], [22.83, 4.42, -3.62], [26.57, 2.15, -5.08], [25.16, 0.19, -3.63], [24.24, 6.39, -5.09], [20.39, 4.65, -5.08], [29.03, 1.94, -3.64], [25.61, 4.41, -3.65], [23.81, 2.18, -5.08], [21.22, 5.07, -0.71], [28.2, 1.51, -2.18], [26.42, 3.91, -2.2], [23.02, 2.68, -0.71], [24.2, 5.44, -0.73], [25.22, 1.15, -2.18], [22.82, 4.4, -0.7], [26.61, 2.19, -2.19], [25.19, 0.2, -0.72], [24.24, 6.39, -2.19], [20.39, 4.62, -2.17], [29.03, 1.96, -0.73], [25.6, 4.41, -0.75], [23.84, 2.19, -2.16], [21.23, 5.05, 2.24], [28.19, 1.51, 0.73], [26.39, 3.9, 0.71], [23.01, 2.67, 2.2], [24.22, 5.46, 2.17], [25.22, 1.15, 0.73], [22.84, 4.4, 2.26], [26.6, 2.19, 0.72], [25.2, 0.2, 2.18], [24.24, 6.4, 0.71], [20.4, 4.61, 0.76], [29.01, 1.97, 2.18], [25.58, 4.4, 2.15], [23.82, 2.18, 0.74]]}}, "notes_on_the_results": {"doubts": ["At 51.4 eV a site would count as empty if an atom could fill one only from 0.05 bonds nearer, so the threshold for a vacancy may rest on our rule for an empty site.", "At 56.3 eV one of the 3 sites that count as empty has its own atom only 0.92 bonds away, so there may be one vacancy fewer."]}, "run_times": ["r²SCAN relaxation of the crystal's own cell in VASP (14 atoms): 129 s on 16 vCPUs (Intel Xeon).", "r²SCAN relaxation in VASP (182 atoms): 429 s on 32 vCPUs (AMD EPYC).", "a leg of a r²SCAN trajectory in VASP, 47 runs (182 atoms): 285 to 3,872 s each on 32 vCPUs (AMD EPYC, Intel Xeon).", "r²SCAN relaxation after a trajectory, in VASP, 3 runs (182 atoms): 386 to 1,276 s each on 32 vCPUs (AMD EPYC, Intel Xeon).", "single points in VASP (r²SCAN, PBEsol, RPBE), 3 runs (182 atoms): 201 to 2,126 s each on 32 vCPUs (AMD EPYC, Intel Xeon).", "single point in VASP (r²SCAN), 7 runs (182 atoms): 189 to 1,543 s each on 32 vCPUs (AMD EPYC, Intel Xeon).", "single points in VASP (r²SCAN, HSE06), 3 runs (182 atoms): 1,023 to 2,683 s each on 32 vCPUs (AMD EPYC).", "r²SCAN single point in VASP, with Bader's charges by critic2 (182 atoms): 214 s on 32 vCPUs (AMD EPYC)."]}